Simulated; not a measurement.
{"title": "Dissociative adsorption, on bare Rh(111): BH₃ monomer dissociates at its bond to H", "sort": "dissociative adsorption", "process": "Steps of this sort occur in chemical vapour and atomic layer deposition. These molecules and this surface are one of many combinations that were calculated for comparison, and need not be a working process.", "equation": "BH₃ → BH₂* + H*", "notation": "A star marks what is bound to the surface. BH₃ arrives as a monomer. Such compounds can form dimers or chains, and the energies leave out what it takes to part those.", "surface": "bare Rh(111)", "molecules": ["BH₃, borane"], "series": [{"series": "on several surfaces: BH₃ monomer dissociates at its bond to H", "what_changes": "the surface", "here": "bare Rh(111)"}, {"series": "on bare Rh(111): BL₃ dissociates at its bond to L", "what_changes": "the ligand L", "here": "H (monomer)"}], "method": {"slab": "The slab was cut from the bulk crystal, with 4 atomic layers. The lowest 2 are held at the bulk's places. The cell has r²SCAN+rVV10's own lattice constants. For this record DFT relaxed all but the 32 held atoms of the slab's 64 (Rh₆₄), in a periodic cell of 10.71 by 10.71 Å at 120° (0.99 nm²) that is 25 Å high.", "dft": "Plane-wave PAW DFT in our DFT code, with a cutoff of 510 eV (around which the plane waves fade out), a 3×3 mesh of k-points centred on Γ, Gaussian smearing of 0.2 eV and a dipole correction. Each gas is one molecule in a box, at the same cutoff. Structures were converged on r²SCAN+rVV10's own forces, to 0.03 eV/Å unless a doubt says otherwise, by our optimiser, in which a learned potential only chooses the next point. Each energy is then a single point with a search for lower electronic states, magnetic ones included. That search keeps the metal's magnetic order. The values in rev-vdW-DF2 and RPBE are such single points on r²SCAN+rVV10's structures, and not those methods' own minima or saddles. RPBE has no dispersion term, so can put a state that dispersion binds, as it does a large adsorbed molecule, far too high.", "search": "Paths were searched with the potential PET-MAD (PET-MAD-S 1.6, learned from r²SCAN without spin), with D3(BJ) added. From 4 choices of reacting atoms it relaxed 224 poses with the bonds half made, tried to climb from 35 of them to saddles, and drove the bonds from 20 other starts, and found 42 paths, repeats included. The choices were of these sorts: over one Rh atom; with the molecule's B brought to a Rh atom bonded to nine Rh, and its H to a Rh atom bonded to nine Rh. A second learned potential made 154 further searches for saddles and relaxed 200 poses of the adsorbed gas. The path that is given began as the second potential's proposal. 11 of the lowest paths were then tried in DFT. The record gives one that runs downhill from the gas if there is one, and otherwise the lowest, preferring those without side reactions. Each saddle has a negative curvature in DFT, and was followed down on both sides. A lower path, or another reaction altogether, may exist. Any barrier between the gas and the path's start wasn't searched for in DFT.", "zero_point_terms": "They are harmonic, from the vibrations of 6 atoms at and around the reacting bonds, with all the others held. Each is for r²SCAN+rVV10's own states, and needn't suit a method whose value is between others.", "warnings": "The optimiser's points go through the program's interface for dynamics, which can warn of a trajectory's energy whenever the search jumps to an unrelated structure. A real change of electronic state at a given structure shows against its single point, and is then listed as a doubt."}, "known_errors": ["This sort of step missed our check against measurements. Against 10 barriers from the gas to the dissociation of H₂, CH₄ and NH₃ on elemental metals, derived from experiments, r²SCAN+rVV10 was off by 0.34 eV on average (55% of their mean size), and too low in 9. Of 24 differences over 0.3 eV between those cases, r²SCAN+rVV10 had the right sign in 24, and was off by 0.26 eV (35%) on average. Most of the references are for a rigid face, where ours relaxes. That of H₂ on Ru is on the way in from the gas, where ours is a later saddle. No precursor was checked.", "In 97 random steps of this kind, searched with one potential, a second search with twice the tries found a path more than 0.1 eV lower, or one with no barrier, in 16, where barriers averaged 0.9 eV. Three slower ones hadn't ended, and neither search can find a mechanism that wasn't among its routes.", "On our structures, mostly of non-metals, VASP's single points repeated 133 of r²SCAN+rVV10's barriers to 0.008 eV on average (1% of their mean size), and 159 reaction energies to 0.012 eV (1%). A finer k-mesh moved such values by under 0.01 eV on average (under 1%), and by 0.17 eV at most.", "Energies are electronic ones, extrapolated to no smearing, with no zero-point, thermal or entropy terms and no spin–orbit coupling. They hold for this slab and coverage, and the slab's size wasn't varied for this case."], "doubts": ["Some of these results are doubtful; see the notes after them."], "reacting_bonds": {"site_and_mechanism": "with the molecule's B brought to a Rh atom bonded to nine Rh, and its H to a Rh atom bonded to nine Rh", "bonds_to_break": ["B65–H67"], "pairs_that_the_search_drew_together": ["B65–Rh55", "H67–Rh56"]}, "outcome": "One saddle was found on the path.", "values": [{"quantity": "barrier, for a later part of the step", "definition": "The energy of the saddle less that of the adsorbed complex. The path itself starts 0.03 eV above the latter, and no barrier between those two was calculated.", "eV": {"r²SCAN+rVV10": 0.08, "rev-vdW-DF2": 0.06, "RPBE": 0.0}, "agreement": "The slab's 2 methods with dispersion span 0.02 eV.", "zero_point_term_to_add_eV": {"r²SCAN+rVV10": -0.06}}, {"quantity": "saddle's energy from the gas, for a later part of the step", "definition": "The energy of the saddle less that of the reactants apart. It's negative where the saddle lies below the gas's level.", "eV": {"r²SCAN+rVV10": -2.88, "rev-vdW-DF2": -2.57, "RPBE": -1.97}, "agreement": "The slab's 2 methods with dispersion agree on the sign, and span 0.31 eV, or 11% of r²SCAN+rVV10's value. RPBE, without dispersion, has the same sign as r²SCAN+rVV10.", "zero_point_term_to_add_eV": {"r²SCAN+rVV10": -0.05}}, {"quantity": "reverse barrier, for a part of the step, with further reactions", "definition": "The energy of the saddle less that of the path's end. It isn't that of the equation as written, since other bonds have changed too (in the path's end, Rh50–B65, Rh54–B65 and Rh54–H68 formed, and B65–H68 parted).", "eV": {"r²SCAN+rVV10": 0.21, "rev-vdW-DF2": 0.2, "RPBE": 0.17}, "agreement": "The slab's 2 methods with dispersion span 0.01 eV, or 5% of r²SCAN+rVV10's value.", "zero_point_term_to_add_eV": {"r²SCAN+rVV10": 0.0}}, {"quantity": "adsorption energy", "definition": "The energy of the adsorbed complex less that of the reactants apart. It's negative where the gas binds, before it reacts. Only places near the reacting sites were searched.", "eV": {"r²SCAN+rVV10": -2.97, "rev-vdW-DF2": -2.63, "RPBE": -1.96}, "agreement": "The slab's 2 methods with dispersion agree on the sign, and span 0.34 eV, or 11% of r²SCAN+rVV10's value. RPBE, without dispersion, has the same sign as r²SCAN+rVV10.", "zero_point_term_to_add_eV": {"r²SCAN+rVV10": 0.01}}, {"quantity": "reaction energy, with further reactions", "definition": "The energy of the path's end less that of the reactants apart. It's negative where the step releases energy. The product is the minimum in which this path ends, and may not be the lowest. It isn't that of the equation as written, since other bonds have changed too (in the path's end, Rh50–B65, Rh54–B65 and Rh54–H68 formed, and B65–H68 parted).", "eV": {"r²SCAN+rVV10": -3.09, "rev-vdW-DF2": -2.76, "RPBE": -2.14}, "agreement": "The slab's 2 methods with dispersion agree on the sign, and span 0.33 eV, or 11% of r²SCAN+rVV10's value. RPBE, without dispersion, has the same sign as r²SCAN+rVV10.", "zero_point_term_to_add_eV": {"r²SCAN+rVV10": -0.06}}], "notes": ["In the potential, 6 of the 42 paths that were found reached the product with no saddle.", "No rate is given, since the barrier or the vibrations that were calculated don't support one.", "In rev-vdW-DF2 the atoms' moments differ much from r²SCAN+rVV10's in the surface before the step, the saddle, the path's end and the adsorbed complex.", "In RPBE the atoms' moments differ much from r²SCAN+rVV10's in the surface before the step, the saddle, the path's end and the adsorbed complex."], "states": {"about": "All of these are r²SCAN+rVV10's, unless a key names another method. An atom's number is its place in the cell, and a bonded neighbour is any atom within about 1.3 times the sum of the covalent radii, which at a saddle can be a mere contact. Energies count from the surface before the step, with any arriving gas far away. An imaginary wavenumber is from DFT's curvature along a direction that the optimiser's model gave, so its size is a lower limit. Stiff vibrations are the harmonic ones above 1300 cm⁻¹, of the atoms around the reacting bonds alone. Atoms' moments are Hirshfeld's. Where a molecule has no bound empty level, its LUMO is a state of its box. A d band's centre is taken from 10 eV below the Fermi level to 5 eV above. The dipole is the whole cell's, and is positive where its positive end is on top.", "in_order": [{"state": "the surface before the step", "is": "a minimum", "bonded_neighbours_Å": {"Rh55": "9 Rh at 2.66 to 2.68", "Rh56": "9 Rh at 2.66 to 2.68"}, "bader_charges_e": {"Rh55": -0.05, "Rh56": -0.05}, "moments_muB": {"cell": 0.5, "Rh55": -0.46, "Rh56": -0.46}, "work_function_eV": 5.22, "d_band_centres_from_the_fermi_level_eV": {"Rh55": -1.95, "Rh56": -1.95}, "cell's_moment_by_method_muB": {"r²SCAN+rVV10": 0.5, "rev-vdW-DF2": 0.0, "RPBE": 0.0}, "dipole_e_Å": 0.01}, {"state": "the arriving gas", "is": "a molecule of BH₃", "lengths_Å": {"B65–H67": 1.19}, "stiff_vibrations_per_cm": [2562, 2691, 2692], "bonded_neighbours_Å": {"B65": "H67 1.19, H68 1.19, H66 1.19", "H67": "B65 1.19"}, "bader_charges_e": {"B65": 1.94, "H67": -0.65}, "homo_lumo_gap_eV": {"r²SCAN+rVV10": 6.27}}, {"state": "the adsorbed complex", "is": "a minimum off the path, the lowest that was found with the gas whole, which may lie at another site", "energy_eV": -2.97, "lengths_Å": {"B65–H67": 1.32, "B65–Rh55": 2.09, "B65–Rh60": 2.09}, "stiff_vibrations_per_cm": [1784, 1843, 1849], "bonded_neighbours_Å": {"Rh55": "H66 1.78, B65 2.09, 9 Rh at 2.65 to 2.77", "Rh60": "H68 1.78, B65 2.09, 9 Rh at 2.65 to 2.77", "B65": "H67 1.32, H68 1.32, H66 1.32, Rh55 2.09, Rh60 2.09, Rh59 2.09", "H67": "B65 1.32, Rh59 1.78"}, "bader_charges_e": {"Rh55": -0.01, "Rh60": -0.01, "B65": 1.18, "H67": -0.41, "sum over the atoms from the gas": -0.06}, "moments_muB": {"cell": 0.86, "Rh55": -0.13, "Rh60": -0.13, "B65": -0.01, "H67": 0.0}, "work_function_eV": 5.04, "dipole_e_Å": 0.1, "other_bonds_since_the_reactants": "Rh55–H66, Rh59–B65, Rh59–H67, Rh60–B65 and Rh60–H68 formed"}, {"state": "the path's start", "is": "a minimum", "energy_eV": -2.94, "lengths_Å": {"B65–H67": 1.45, "B65–Rh55": 2.14, "H67–Rh56": 3.34}, "other_bonds_since_the_reactants": "Rh50–B65, Rh54–B65, Rh54–H68 and Rh55–H67 formed, and B65–H68 parted"}, {"state": "the saddle", "is": "a saddle", "energy_eV": -2.88, "lengths_Å": {"B65–H67": 1.91, "B65–Rh55": 2.1, "H67–Rh56": 2.98}, "imaginary_wavenumber_per_cm": 316, "stiff_vibrations_per_cm": [1874, 2053, 2556], "bonded_neighbours_Å": {"Rh55": "H67 1.57, B65 2.10, 9 Rh at 2.66 to 2.78", "Rh56": "9 Rh at 2.64 to 2.69", "B65": "H66 1.20, H68 1.49, Rh55 2.10, Rh54 2.11, Rh50 2.12", "H67": "Rh55 1.57"}, "bader_charges_e": {"Rh55": -0.12, "Rh56": -0.03, "B65": 0.98, "H67": -0.06, "sum over the atoms from the gas": 0.13}, "moments_muB": {"cell": 0.91, "Rh55": -0.09, "Rh56": -0.46, "B65": 0.0, "H67": 0.0}, "work_function_eV": 5.19, "dipole_e_Å": 0.02, "other_bonds_since_the_reactants": "Rh50–B65, Rh54–B65, Rh54–H68 and Rh55–H67 formed, and B65–H68 parted"}, {"state": "the path's end", "is": "a minimum", "energy_eV": -3.09, "lengths_Å": {"B65–H67": 3.17, "B65–Rh55": 2.1, "H67–Rh56": 1.86}, "stiff_vibrations_per_cm": [1927, 2564], "bonded_neighbours_Å": {"Rh55": "H67 1.83, B65 2.10, 9 Rh at 2.69 to 2.72", "Rh56": "H67 1.86, 9 Rh at 2.65 to 2.72", "B65": "H66 1.20, H68 1.52, Rh54 2.08, Rh55 2.10, Rh50 2.11", "H67": "Rh55 1.83, Rh56 1.86, Rh60 1.86"}, "bader_charges_e": {"Rh55": -0.07, "Rh56": 0.0, "B65": 0.93, "H67": -0.18, "sum over the atoms from the gas": -0.01}, "moments_muB": {"cell": 0.8, "Rh55": -0.2, "Rh56": -0.4, "B65": 0.01, "H67": 0.0}, "work_function_eV": 5.24, "dipole_e_Å": 0.0, "other_bonds_since_the_reactants": "Rh50–B65, Rh54–B65, Rh54–H68, Rh55–H67 and Rh60–H67 formed, and B65–H68 parted"}]}, "structures": {"about": "Positions in Å of the reacting groups and the atoms that hold them, with the vacuum along +z. The slab is periodic in its plane, so two bonded atoms may be printed a cell apart. The minima and saddles are r²SCAN+rVV10's.", "the path's start": "Rh50 3.99 -0.79 12.56; Rh54 6.71 -0.79 12.60; Rh55 5.35 1.57 12.60; Rh56 4.02 3.87 12.50; Rh60 6.70 3.88 12.50; B65 5.32 -0.02 14.03; H66 4.83 -0.30 15.09; H67 5.46 1.41 14.23; H68 6.63 -0.62 14.23", "the saddle": "Rh50 3.99 -0.79 12.56; Rh54 6.72 -0.78 12.60; Rh55 5.36 1.58 12.63; Rh56 4.01 3.88 12.50; Rh60 6.71 3.88 12.50; B65 5.33 -0.02 14.00; H66 4.95 -0.14 15.13; H67 5.47 1.88 14.17; H68 6.67 -0.63 14.21", "the path's end": "Rh50 3.99 -0.80 12.57; Rh54 6.72 -0.79 12.59; Rh55 5.36 1.55 12.58; Rh56 4.00 3.87 12.53; Rh60 6.72 3.88 12.53; B65 5.36 -0.03 13.97; H66 5.04 0.08 15.12; H67 5.36 3.11 13.53; H68 6.67 -0.77 14.20"}, "notes_on_the_results": {"doubts": ["In r²SCAN+rVV10 this slab is slightly lower with weak magnetic moments, which are probably an artefact of the functional.", "At the path's start B65–H67 parted already. No saddle was located for that, and one may lie higher.", "By the path's start, Rh50–B65, Rh54–B65 and Rh54–H68 formed, and B65–H68 parted too. The equation doesn't show that, and the energies include it.", "Another proposed path, which might be lower, came to nothing in DFT. It reacted in another way first."]}, "run_times": ["search for the step's paths with the learned potential PET-MAD and D3(BJ) (68 atoms): 1,853 s on 16 vCPUs (AMD EPYC).", "first guesses at the step's saddles with the learned potential PET-MAD and D3(BJ) (68 atoms): 494 s on 16 vCPUs (AMD EPYC).", "searches for saddles and their ends with a learned potential, and not DFT, 3 runs (68 atoms): 9 to 29 s each on one shared H100.", "turning groups about their bonds, with no energies: 2 s on 4 vCPUs (AMD EPYC).", "relaxations with a learned potential, and not DFT, 2 runs (68 atoms): 17 to 23 s each on one shared H100.", "checks of the proposed structures with the learned potential PET-MAD and D3(BJ), 2 runs (68 atoms): 15 to 75 s each on 8 vCPUs (AMD EPYC, Intel Xeon).", "r²SCAN+rVV10 relaxation in our DFT code, with the learned potential PET-MAD choosing the steps, 9 runs (64 to 68 atoms): 170 to 1,103 s each on 16 vCPUs (AMD EPYC, Intel Xeon).", "r²SCAN+rVV10 single point in our DFT code, with a search for lower electronic states, 12 runs (64 to 68 atoms): 368 to 2,194 s each on 16 vCPUs (AMD EPYC, AMD EPYC 9755, Intel Xeon, Intel Xeon 6975P-C).", "r²SCAN+rVV10 relaxation of a molecule in our DFT code, with the learned potential PET-MAD choosing the steps (4 atoms): 14 s on 8 vCPUs (AMD EPYC).", "r²SCAN+rVV10 single point of a molecule in our DFT code, with a search for lower electronic states (4 atoms): 16 s on 8 vCPUs (AMD EPYC).", "r²SCAN+rVV10 search for saddles and their ends in our DFT code, with the learned potential PET-MAD choosing the steps (68 atoms): 25,911 s on 16 vCPUs (AMD EPYC).", "search for the lowest product with the learned potential PET-MAD and D3(BJ) (68 atoms): 294 s on 16 vCPUs (AMD EPYC).", "rev-vdW-DF2 single point of a molecule in our DFT code, with a search for lower electronic states (4 atoms): 22 s on 8 vCPUs (AMD EPYC 9755).", "RPBE single point of a molecule in our DFT code, with a search for lower electronic states (4 atoms): 10 s on 8 vCPUs (AMD EPYC 9755).", "rev-vdW-DF2 single point in our DFT code, with a search for lower electronic states (64 atoms): 252 s on 16 vCPUs (AMD EPYC).", "RPBE single point in our DFT code, with a search for lower electronic states (64 atoms): 229 s on 16 vCPUs (AMD EPYC).", "rev-vdW-DF2 single points on 3 structures in our DFT code, with a search for lower electronic states (68 atoms): 1,190 s on 16 vCPUs (Intel Xeon).", "RPBE single points on 3 structures in our DFT code, with a search for lower electronic states (68 atoms): 1,954 s on 16 vCPUs (Intel Xeon).", "r²SCAN+rVV10 force constants by finite differences in our DFT code, 4 runs (64 to 68 atoms): 1,072 to 3,950 s each on 16 vCPUs (AMD EPYC, Intel Xeon).", "r²SCAN+rVV10 force constants by finite differences in our DFT code (4 atoms): 91 s on 8 vCPUs (AMD EPYC 9755)."]}